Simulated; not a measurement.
{"formula": "KLiMn(CO3)(PO4)", "space_group": "P2_1", "property": "refractive index and optical absorption", "method": {"name": "r²SCAN+U by independent particles, moved to HSE06's gap, without excitons, local fields, phonons or spin–orbit coupling", "program": "dft", "known_error": "We have no test on magnets, and in our tests on 54 other crystals with direct gaps over 1.2 eV, it missed the refractive index measured below the gap by 3% on average."}, "notes": ["In a magnet one shift for all transitions is crude, and those within an ion's own shell, which colour many such crystals, are missing.", "The onsets share the error of HSE06's gap. In our tests on 44 magnetic insulators of 3d metals, HSE06 missed the measured gap, mostly an edge of absorption, by 0.7 eV on average, and was usually too wide.", "The remaining notes are on the crystal's structure and ground state.", "In our tests on oxides, the gap in r²SCAN with a U missed measured ones by 0.5 eV on average, and was about as often too wide as too narrow.", "r²SCAN+U can choose the wrong magnetic order, or give one to a crystal that really has none."], "values": {"refractive_index_at_long_wavelengths": 1.63, "electronic_permittivity": 2.66, "refractive_index_at_589_nm": 1.66, "refractive_index_at_589_nm_by_polarisation": {"at 25° from a": 1.58, "along b": 1.69, "at 24° from c": 1.72}, "birefringence_at_long_wavelengths": 0.118, "birefringence_at_589_nm": 0.14, "abbe_number": 25, "onset_of_direct_absorption_at_1_per_μm_eV": 3.71, "onset_above_band_gap_eV": 0.13, "onset_of_direct_absorption_at_10_per_μm_eV": 3.91, "direct_absorption_at_589_nm_per_μm": 0, "efficiency_of_an_ideal_solar_cell_0.5_μm_thick_by_direct_absorption_percent": 0.5}, "structure": {"cell": {"a": 5.064, "b": 6.146, "c": 10.355, "beta": 91.43}, "sites": [["K", "2a", 0.1984, 0, 0.2289], ["Li", "2a", 0.179, 0.5337, 0.0709], ["Mn", "2a", 0.2276, 0.0909, 0.632], ["C", "2a", 0.2641, 0.1768, 0.9031], ["P", "2a", 0.3183, 0.5956, 0.5589], ["O", "2a", 0.1065, 0.1012, 0.8097], ["O", "2a", 0.1427, 0.2399, 0.0039], ["O", "2a", 0.1645, 0.6006, 0.4323], ["O", "2a", 0.2601, 0.399, 0.6475], ["O", "2a", 0.26, 0.7865, 0.6513], ["O", "2a", 0.381, 0.0931, 0.4671], ["O", "2a", 0.4903, 0.6837, 0.1102]], "relaxed_in": "r²SCAN+U (U = 1.7 eV on Mn)", "starting_structure": "a calculated one from the Alexandria database"}, "ground_state": {"method": "r²SCAN+U", "program": "dft", "energy_above_hull_meV_per_atom": 14, "magnetic_order": "antiferromagnetic"}, "notes_on_the_results": {"notes": ["Every transition is moved up by 1.54 eV, which makes the least direct gap 3.70 eV, as in HSE06. The band gap in HSE06 is 3.57 eV, and without phonons nothing is absorbed between the two.", "The transition across r²SCAN+U's least direct gap is weak: its Kane energy 2|p|²/m is 0.01 eV, as a mean over polarisations. That is summed over the 2 transitions within about 0.03 eV of the lowest. No transition at that point up to 3.0 eV higher has a mean Kane energy of 1 eV.", "Some polarisation reaches 1 per μm at 3.70 eV, and at 4.74 eV all of them do, a spread of 1.04 eV. The first polarisation lies at 13° from c and the last at 35° from a, 70° apart.", "Up to 11 eV, the mean ε₂, smoothed by 0.1 eV, has 5 peaks, of which the lowest in energy and the most prominent are 0.95 at 4.2 eV, 1.3 at 6.8 eV, 1.2 at 7.3 eV and 3.4 at 9.6 eV."]}, "run_times": {"this_property": ["HSE06 single point with band energies (48 atoms, 12 k-points, bands at 4 k-points, spin-polarised): 3.0 min on 32 vCPUs (Intel Xeon).", "r²SCAN+U single point with independent-particle optics (48 atoms, 60 k-points, 30-point k-mesh for the optics, 315 bands, k·p interpolation between the k-points, spin-polarised): 8.3 min on 16 vCPUs (Intel Xeon).", "r²SCAN+U single point with independent-particle optics (48 atoms, 60 k-points, 1 k-point for the optics, 87 empty bands, spin-polarised): 3.1 min on 16 vCPUs (AMD EPYC).", "Together these used 4.7 vCPU-hours."]}}